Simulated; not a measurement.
{"formula": "Co3RhPd", "space_group": "Cmcm", "property": "Bader charges", "method": {"name": "r²SCAN, with Bader's analysis of the density", "program": "our DFT code", "known_error": "In our tests on over 100 crystals, our DFT code's and VASP's mean charges of an element differed by 0.01 e in the median, and by about 0.3 e at most, in perchlorates, where our DFT code's match a calculation with all the electrons."}, "notes": ["Sites are numbered by element in the order of the structure's list, and are given only where an element's atoms differ by 0.05 e or more.", "A Bader charge is not an oxidation state: in a salt it's usually smaller, and in an alloy it also counts how the atoms share the space.", "Our own script averages the atoms' charges, and gives any maximum of the density on a bond between two like atoms of a non-metal or metalloid to those atoms.", "Electrons between the atoms, as in an electride, count as an atom's unless the density has a maximum there.", "The remaining notes are on the crystal's structure and ground state.", "r²SCAN puts the magnetic metals Cr, Fe and Co too low in energy beside many of their compounds, so one that has been made can seem unstable, most of all where that element is among its competing phases.", "r²SCAN can give a metal moments that are too large, or that the real one lacks, and can choose the wrong order."], "caution": "The crystal's structure or ground state is in some doubt; see the notes after the results.", "values": {"mean_charges_e": {"Co": 0.22, "Rh": -0.35, "Pd": -0.31}, "charges_of_unlike_sites_e": {"Co1": 0.28, "Co2": 0.19}, "mean_basin_volumes_Å3": {"Co": 10.7, "Rh": 15.3, "Pd": 15.1}}, "structure": {"cell": {"a": 3.9, "b": 12.439, "c": 5.156}, "sites": [["Co", "4c", 0, 0.3815, 0.25], ["Co", "8f", 0, 0.202, 0.5115], ["Rh", "4c", 0, 0.6159, 0.25], ["Pd", "4a", 0, 0, 0]], "relaxed_in": "r²SCAN", "starting_structure": "a calculated one from the Alexandria database"}, "ground_state": {"method": "r²SCAN", "program": "our DFT code", "energy_above_hull_meV_per_atom": 77, "magnetic_order": "ferromagnetic"}, "notes_on_the_results": {"notes": ["The remaining notes are on the crystal's structure and ground state.", "The ground state leaves out spin–orbit coupling, which is strong on Rh, and can change or remove the moments, and with them the order and any gap."]}, "run_times": {"this_property": ["Our DFT code, r²SCAN single point with Bader charges (10 atoms, 756 k-points, spin-polarised): 42 s on 16 vCPUs (AMD EPYC)."]}}